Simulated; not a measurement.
{"formula": "CsRbPtH2", "space_group": "R3m", "property": "point defect", "of": {"defect": "Pt vacancy"}, "method": {"name": "r²SCAN+rVV10 supercell at one k-point, searched from several starting structures in PBEsol, corrected for its size, and set against HSE06's band edges", "program": "VASP 6.6.1, with our DFT code for the band edges and the permittivity, and pydefect 0.10.1 for the correction"}, "notes": ["Charges from +2 to −2 were calculated, in a supercell of 50 atoms whose images lie 10.7 Å apart. There, at one mean-value k-point, away from Γ, VASP relaxed 15 defect structures with PBEsol, and then, with r²SCAN+rVV10, the best at each charge that the defect held. A relaxation stops, often at its first step in the second functional, once it is predicted to gain under 4 meV more in the first or 8 meV in the second, and that gain is counted. One that runs out of steps may have up to 50 meV left. The size correction (after Kumagai and Oba) uses a static permittivity of 5.5 to 5.9 by axis.", "Only the nearest neighbours are listed, so longer bonds may be left out. In such a compound of Pt, HSE06's gap may be too wide as well as too narrow, and the levels' depths err with it. The edges' error also passes into the formation energies of charged states, and of those with a shallow or localised carrier.", "The remaining notes are on the crystal's structure and ground state.", "The gap in r²SCAN+rVV10 is typically 20 to 30% too narrow, by our tests.", "With spin–orbit coupling a gap in r²SCAN+rVV10 is usually too narrow, so it needn't be nearer the real one than the gap without."], "caution": "Some of these results are doubtful; see the notes after them.", "values": {"host_band_gap_eV": 3.23, "stable_charges": [2, 1, 0], "transition_levels": [{"charges": "+2/+1", "above_valence_band_eV": 1.06, "below_conduction_band_eV": 2.17}, {"charges": "+1/0", "above_valence_band_eV": 1.36, "below_conduction_band_eV": 1.87}], "formation_energy_with_fermi_level_at_valence_band_top_eV": {"+2": -1.55, "+1": -0.49, "0": 0.86}, "formation_energy_with_fermi_level_in_mid_gap_eV": 0.86, "growth_for_these_energies": {"favours_the_defect": "most", "chemical_potentials_from_elements_at_0_K_eV": {"Pt": -0.34}, "in_equilibrium_with": ["the phases into which the crystal would decompose, in its place", "elemental Rb", "solid RbPt₂ (structure by analogy)"]}, "unpaired_electrons": {"+2": 0, "+1": 1, "0": 0}, "capture_of_a_carrier": {"charge_before": 1, "captures": "electron", "zero_phonon_line_eV": 1.87, "relaxation_energy_eV": 1.26, "mean_phonon_energy_meV": null, "huang_rhys_factor": null, "classical_barrier_to_nonradiative_capture_eV": null, "emission_peak_if_radiative_eV": null, "emission_width_at_300_K_eV": null}}, "structure": {"cell": {"a": 5.33, "c": 17.868}, "sites": [["Cs", "3a", 0, 0, 0], ["Rb", "3a", 0, 0, 0.4905], ["Pt", "3a", 0, 0, 0.7427], ["H", "3a", 0, 0, 0.6494], ["H", "3a", 0, 0, 0.8348]], "relaxed_in": "r²SCAN+rVV10", "starting_structure": "a calculated one from the Open Quantum Materials Database"}, "ground_state": {"method": "r²SCAN+rVV10", "program": "our DFT code", "energy_above_hull_meV_per_atom": 24, "magnetic_order": "none"}, "notes_on_the_results": {"notes": ["Aligned by the mean electrostatic potential, HSE06's valence-band top lies 0.37 eV below r²SCAN+rVV10's, and its conduction-band bottom 0.39 eV above r²SCAN+rVV10's, whose gap is 2.47 eV with the supercell's settings. These values leave out spin–orbit coupling, which narrows the ground state's gap by 0.45 eV. Unless it is said below, a deep level stays put while those edges move, so its depth changes by that edge's shift.", "At a charge of 0, its 2 nearest H (at first 1.66 Å away) move by up to 0.3 Å outwards and 0.1 Å inwards. At a charge of +1, with one unpaired electron and 74% of the atoms' spin on four Rb and one H, one H atom nearby moves 2.5 Å, into the empty site, and then has 1 H at 0.80 Å. At a charge of +2, one H atom nearby moves 1.5 Å, into the empty site, and then has 1 H at 0.75 Å, while one other H atom moves 1.0 Å towards the site.", "These energies put the crystal 24 meV per atom above its competing phases of other formulas, which is within the functional's error, so it is taken as level with them, which narrows the chemical potentials' range or fixes them.", "At a charge of +1 the defect can capture an electron from the conduction-band bottom, which frees 1.87 eV. The atoms then rearrange, by 8.3 amu^½ Å in mass-weighted distance, and give 1.26 eV to phonons, so the emission peaks at 0.61 eV. Of that relaxation, 0.21 eV is the correction for the cell's size, mostly for the ions' polarisation beyond it. The motion and its forces are only those within the cell. An atom moves by 1.5 Å or more, so that distance is too long if a like site lies nearer. By the forces that set off that motion, the phonons' mean energy is 20 meV, and so the Huang–Rhys factor is 64. That makes the band 0.37 eV wide at half its height in the cold, and 0.62 eV at 300 K. The two states' parabolas cross 0.07 eV up, which is the classical barrier to capture without light. Any error in HSE06's gap passes into these energies. One pair of parabolas doesn't describe so long a move, so the phonons' energy, the Huang–Rhys factor and the barrier can't be trusted. By these energies so much of what the capture frees goes to phonons that it would hardly give light, so its peak and width are only for information. In our tests in GaN, this method's emission peaks were 0.15 to 0.9 eV too low.", "H₂ is taken as no richer than at 1000 K and 1 bar, and all else is at 0 K. With the Fermi level less than 0.78 eV above the valence-band top its energy is below zero, so it would form until it had pushed the Fermi level back."], "on_the_method": {"known_error": "This sort of defect wasn't checked systematically, but donors' levels deeper than 0.1 eV were 0.4 eV from measured ones on average, and anion vacancies' 0.6 eV; formation energies were 0.5 eV off for Schottky and Frenkel pairs, nearly all in halides, and a like calculation of neutral oxygen vacancies was 0.8 eV off."}}, "run_times": {"this_property": ["Our DFT code, r²SCAN single point, 2 runs (5 atoms): 4 s (108 k-points) and 7 s (245 k-points) on 4 vCPUs (AMD EPYC).", "Our DFT code, r²SCAN single point with band energies, 4 runs (5 atoms): from 4 s (196 k-points, bands at 4 k-points) to 8 s (108 k-points, bands at 38 k-points) on 4 vCPUs (AMD EPYC), summing to 27 s.", "Our DFT code, HSE06 single point with band energies, 2 runs (5 atoms, 108 k-points): 18 s (bands at 1 k-point) and 50 s (bands at 2 k-points) on 16 vCPUs.", "Our DFT code, r²SCAN DFPT Γ-point phonons, permittivity and Born charges with their ground state (5 atoms, 100 k-points, further k-points of its own for the field's response): 19 s on 4 vCPUs (AMD EPYC).", "pydefect, finite-size charge corrections, 14 runs: 2 to 5 s each on 4 vCPUs (AMD EPYC), summing to 39 s.", "Its runs, timed or not, include those on the perfect crystal, and any on an element, but not those behind its hull of competing phases."]}}